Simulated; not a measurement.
{"formula": "Hf3O3N2", "space_group": "Cmc2_1", "property": "band gap", "method": {"name": "HSE06, without phonons or spin–orbit coupling, but for the values that name the coupling", "program": "dft"}, "notes": ["HSE06's band edges were sought on its k-mesh, at points where the ground state's bands lie at or near their edges, and where its own levels pointed to a narrower gap. So a place that symmetry doesn't fix is usually taken from those bands, and is only rough.", "The change that spin–orbit coupling makes to the gap is from HSE06 made self-consistent with it.", "Coordinates of k are in the reciprocal axes of the conventional cell."], "structure": {"cell": {"a": 3.939, "b": 10.621, "c": 10.708}, "sites": [["Hf", "4a", 0, 0.1362, 0], ["Hf", "4a", 0, 0.1363, 0.3851], ["Hf", "4a", 0, 0.1847, 0.6949], ["O", "4a", 0, 0.0438, 0.5631], ["O", "4a", 0, 0.2455, 0.2066], ["O", "4a", 0, 0.309, 0.8646], ["N", "4a", 0, 0.0475, 0.8316], ["N", "4a", 0, 0.294, 0.5213]], "relaxed_in": "r²SCAN", "starting_structure": "a calculated one from the Alexandria database"}, "values": {"band_gap_eV": 4.58, "gap_type": "indirect", "valence_top_at": "near k = (0.21, 1, 0)", "conduction_bottom_at": "zone-boundary point k = (0, 1, 0)", "least_direct_gap_eV": 4.68, "least_direct_gap_at": "near k = (0.51, 0, 0)", "band_gap_with_spin_orbit_eV": 4.56, "least_direct_gap_with_spin_orbit_eV": 4.64}, "ground_state": {"method": "r²SCAN", "program": "dft", "energy_above_hull_meV_per_atom": 89, "band_gap_eV": 3.73, "band_gap_with_spin_orbit_eV": 3.71, "magnetic_order": "none"}, "notes_on_the_results": {"notes": ["The remaining notes are on the crystal's structure and ground state.", "The crystal lies 89 meV per atom above another structure of this formula, one from our own calculations in space group Cmc2_1 too but with its atoms arranged differently."], "on_the_method": {"known_error": "In our tests on crystals other than halides to which it gave 4 to 6 eV, HSE06 missed 14 measured band gaps by 0.4 eV on average, nearly always too narrow, and 28 edges of absorption by as much, either way."}}, "run_times": {"this_property": ["HSE06 single point with band energies, 2 runs (16 atoms, 24 k-points): 42 s (bands at 7 k-points) and 44 s (bands at 3 k-points) on 16 vCPUs (AMD EPYC).", "HSE06+SOC single point with band energies (16 atoms, 24 k-points, bands at 3 k-points): 3.9 min on 32 vCPUs (AMD EPYC).", "Together these used 2.4 vCPU-hours."]}}